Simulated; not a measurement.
{"formula": "Ti3VGe2C2", "space_group": "P3m1", "property": "relaxed structure and formation energy", "method": {"name": "r²SCAN", "program": "dft", "known_error": "On magnetic metals in our tests, it missed measured formation enthalpies by 0.08 eV per atom and volumes by 2% on average. Its competing phases and elements may have used any of our builds. Put on one zero, their energies agreed within 0.13 meV per atom in nine of ten, but about one magnetic run in fifty ended in another state."}, "notes": ["A learned potential took the relaxation's first steps, and DFT finished it. No distortion of lower symmetry was looked for, except any that an order of spins or orbitals brings, so the crystal may be unstable against one.", "The hull is built from a list of measured and predicted phases of these elements, in the same method. Most of those were relaxed by a learned potential and then loosely by DFT, which in a few left the potential's cell as it was.", "In our tests the cohesive energies of 22 transition metals missed by 0.4 eV per atom on average, and a compound carries its elements' errors in proportion.", "The states at the Fermi level are averaged over about 0.1 eV.", "A label such as Ti1 counts that element's sites, in the structure's order.", "The formation energy is relative to ω-Ti (lower in r²SCAN than its usual form), bcc V, diamond Ge and graphite.", "Our list of phases has no other structure of this formula, so none was compared.", "r²SCAN can give a metal moments that are too large, or that the real one lacks, and can choose the wrong order."], "caution": "Some of these results are doubtful; see the notes after them.", "structure": {"cell": {"a": 3.059, "c": 12.721}, "sites": [["Ti", "1a", 0, 0, 0], ["Ti", "1a", 0, 0, 0.3269], ["Ti", "1b", "1/3", "2/3", 0.5097], ["V", "1b", "1/3", "2/3", 0.8254], ["Ge", "1a", 0, 0, 0.6724], ["Ge", "1b", "1/3", "2/3", 0.1636], ["C", "1c", "2/3", "1/3", 0.418], ["C", "1c", "2/3", "1/3", 0.9088]], "relaxed_in": "r²SCAN", "before_relaxation": {"source": "a calculated one from the Open Quantum Materials Database", "space_group": "P3m1", "cell": {"a": 3.062, "c": 12.81}, "sites": [["Ti", "1a", 0, 0, 0], ["Ti", "1a", 0, 0, 0.3255], ["Ti", "1b", "1/3", "2/3", 0.5086], ["V", "1b", "1/3", "2/3", 0.8261], ["Ge", "1a", 0, 0, 0.6719], ["Ge", "1b", "1/3", "2/3", 0.1629], ["C", "1c", "2/3", "1/3", 0.4168], ["C", "1c", "2/3", "1/3", 0.9087]]}}, "values": {"formation_energy_eV_per_atom": -0.796, "energy_above_hull_meV_per_atom": 11, "cohesive_energy_eV_per_atom": 6.01, "band_gap_eV": 0.0, "states_at_fermi_level_per_eV_per_atom": 0.44, "unenhanced_sommerfeld_coefficient_mJ_per_K2_per_mol_of_atoms": 1.04, "density_g_per_cm3": 5.86, "volume_Å3_per_atom": 12.89, "magnetic_order": "ferromagnetic", "kind_of_order_is_decided_in_this_method": false, "net_moment_μB_per_formula_unit": 0.46, "dimensions_of_bonding": 3, "is_polar": true, "nearest_neighbours_Å": {"V–C": 2.06, "Ti–C": 2.11, "V–Ge": 2.63, "Ti–Ge": 2.72}, "neighbours": {"Ti1": "3 C at 2.11 Å, 3 Ge at 2.73 Å, 3 V at 2.84 Å and 6 Ti at 3.06 Å", "Ti2 and Ti3": "3 C at 2.11 to 2.12 Å, 3 Ge at 2.72 to 2.73 Å and 9 Ti at 2.92 to 3.06 Å", "V": "3 C at 2.06 Å, 3 Ge at 2.63 Å, 3 Ti at 2.84 Å and 6 V at 3.06 Å", "Ge1": "3 V at 2.63 Å, 3 Ti at 2.72 Å and 6 Ge at 3.06 Å", "Ge2": "6 Ti at 2.73 Å and 6 Ge at 3.06 Å [anticuboctahedron]", "C1": "6 Ti (3 at 2.11 and 3 at 2.12 Å) [CTi₆ octahedron]", "C2": "3 V at 2.06 Å and 3 Ti at 2.11 Å [CV₃Ti₃ octahedron, angles 86 to 96°]"}, "lowest_mixture_of_other_formulas": [{"formula": "Ti5Ge2C3", "space_group": "R-3m", "share_of_atoms": 0.375, "formation_energy_eV_per_atom": -0.928, "structure_is_from": "our own calculations"}, {"formula": "Ti3GeC2", "space_group": "P6_3/mmc", "share_of_atoms": 0.375, "formation_energy_eV_per_atom": -0.951, "structure_is_from": "the Materials Project"}, {"formula": "V10Ge6C", "space_group": "P-31m", "share_of_atoms": 0.212, "formation_energy_eV_per_atom": -0.481, "structure_is_by_analogy": true}, {"formula": "Ge", "share_of_atoms": 0.037}], "energy_above_that_mixture_meV_per_atom": 11}, "notes_on_the_results": {"notes": ["Through its 3 C, Ti1 shares edges with 3 V, and corners with 6 Ti (Ti–C–Ti 93°) and 3 V. Through their 3 C, Ti2 and Ti3 each share edges with 3 Ti, and corners with 9 Ti (Ti–C–Ti 93 to 180°). Through its 3 C, V shares edges with 3 Ti, and corners with 3 Ti and 6 V (V–C–V 96°). That count leaves out Ge.", "The relaxed crystal is itself among the listed phases, one from OQMD.", "The magnetic order is undecided, since the lowest states are too close to rank with confidence."]}, "run_times": {"relaxation_and_ground_state": ["The learned potential PET-OMat, first guess at the structure, which DFT may not use (8 atoms): 13 s on 4 vCPUs (AMD EPYC).", "r²SCAN single point, 5 runs (8 atoms): from 9 s (432 k-points, light settings) to 20 s (576 k-points, spin-polarised, light settings) on 4 vCPUs (AMD EPYC), summing to 70 s.", "r²SCAN single point, 8 runs (spin-polarised): from 11 s (16 atoms, 225 k-points, light settings) to 56 s (32 atoms, 144 k-points, light settings) on 16 vCPUs (AMD EPYC), summing to 3.7 min.", "r²SCAN relaxation, 2 runs (8 atoms, spin-polarised, 5 steps): 14 s (432 k-points) and 24 s (1,024 k-points) on 16 vCPUs (AMD EPYC).", "r²SCAN single point, 2 runs (32 atoms, 108 k-points, spin-polarised, light settings): 79 s to 2.1 min each on 16 vCPUs (AMD EPYC).", "r²SCAN single point with band energies (8 atoms, 1,024 k-points, bands at 231 k-points, spin-polarised): 19 s on 16 vCPUs (AMD EPYC).", "Together these used 2.2 vCPU-hours."]}}